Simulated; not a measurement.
{"formula": "SrMnNpO5", "space_group": "P-1", "property": "Bader charges", "method": {"name": "r²SCAN+U (U = 1.7 eV on Mn and 1 eV on Np), with Bader's analysis of the density", "program": "our DFT code", "known_error": "In our tests on over 100 crystals, our DFT code's and VASP's mean charges of an element differed by 0.01 e in the median, and by about 0.3 e at most, in perchlorates, where our DFT code's match a calculation with all the electrons."}, "notes": ["Sites are numbered by element in the order of the structure's list, and are given only where an element's atoms differ by 0.05 e or more.", "A Bader charge is not an oxidation state: in a salt it's usually smaller, and in an alloy it also counts how the atoms share the space.", "Our own script averages the atoms' charges, and gives any maximum of the density on a bond between two like atoms of a non-metal or metalloid to those atoms.", "The values leave out spin–orbit coupling.", "The remaining notes are on the crystal's structure and ground state.", "The ground state's moments on neptunium are the spins alone, without the orbital moments that spin–orbit coupling brings. The real moments on neptunium, and their order, may be quite different, or they may vanish.", "An order of f orbitals can distort a crystal far more here than it really does.", "In our tests on oxides, the gap in r²SCAN with a U missed measured ones by 0.5 eV on average, and was about as often too wide as too narrow.", "With spin–orbit coupling a gap in r²SCAN+U is usually too narrow, so it needn't be nearer the real one than the gap without.", "r²SCAN+U can choose the wrong magnetic order, or give one to a crystal that really has none."], "caution": "The crystal's structure or ground state is in some doubt; see the notes after the results.", "structure": {"cell": {"a": 5.71, "b": 6.22, "c": 7.91, "alpha": 106.21, "beta": 98.67, "gamma": 110.33}, "sites": [["Sr", "2i", 0.3497, 0.6785, 0.1918], ["Mn", "2i", 0.3333, 0.6942, 0.7418], ["Np", "1a", 0, 0, 0], ["Np", "1b", 0, 0, 0.5], ["O", "2i", 0.0718, 0.6943, 0.8904], ["O", "2i", 0.1336, 0.9731, 0.2509], ["O", "2i", 0.2716, 0.3459, 0.6185], ["O", "2i", 0.2746, 0.8926, 0.5931], ["O", "2i", 0.3763, 0.2422, 0.0376]], "relaxed_in": "r²SCAN+U (U = 1.7 eV on Mn and 1 eV on Np)", "starting_structure": "a calculated one from the Alexandria database"}, "values": {"mean_charges_e": {"Sr": 1.65, "Mn": 1.54, "Np": 2.82, "O": -1.2}, "charges_of_unlike_sites_e": {"O1": -1.23, "O2": -1.17, "O3": -1.18, "O4": -1.19, "O5": -1.23}, "mean_basin_volumes_Å3": {"Sr": 17.3, "Mn": 12.3, "Np": 14.1, "O": 15.6}}, "ground_state": {"method": "r²SCAN+U", "program": "our DFT code", "energy_above_hull_meV_per_atom": 85, "magnetic_order": "ferromagnetic"}, "notes_on_the_results": {"notes": ["The remaining notes are on the crystal's structure and ground state.", "The crystal's relaxation began in space group C2/c with 16 atoms in the primitive cell, and didn't keep that symmetry.", "The gap depends on the magnetic order: on the k-points of the final runs in r²SCAN+U, an order with opposed spins at +9.5 meV per Mn or Np atom has a gap about 0.4 eV wider than the given order's."]}, "run_times": {"this_property": ["Our DFT code, r²SCAN+U single point with Bader charges (32 atoms, 90 k-points, spin-polarised): 65 s on 16 vCPUs (AMD EPYC)."]}}